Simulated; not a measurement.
{"reaction": "[FeCl₄]⁻ + e⁻ ⇌ [FeCl₄]²⁻", "what": "Reduction of Fe(III) with 4 × chloride, at a net charge of −1, to Fe(II), with no proton", "ligand": {"name": "chloride", "as_a_neutral_molecule": "HCl", "SMILES_without_its_movable_protons,_and_with_its_donors_numbered": "[Cl-:1]"}, "about": "An equilibrium in water at 25 °C and infinite dilution, of the sort that decides what wet etches, cleans and polishes dissolve and keep in solution. A complex here has one central atom, and is given in its lowest form found, with whatever number of bound waters that has. Ions and ligands are crossed to fill series, so many of these species would really precipitate, polymerise or react further, or form too slowly to be seen, and none of that is considered.", "series": ["Reduction of M(III) with 4 × chloride, at a net charge of −1, to M(II), with no proton", "Reduction of Fe(III) with 4 × L, at a net charge of −1, to Fe(II), with no proton", "Reduction of Fe(III) with n × chloride, at a net charge of +3 − n, to Fe(II), with no proton", "Reduction of Fe(III) with 4 × chloride, at a net charge of q, to Fe(II), with no proton"], "method": {"solvent": "There are two models of the water, both inside a continuum. The fuller one gives each solute 12 explicit outer waters, beyond any that are bound to its centre. The other has no outer waters. The continuum has no hydrogen bonds, and hydrates small or highly charged ions too weakly, so without outer waters a reaction that neutralises charge is often too favourable by many powers of ten.", "structures": "The learned potential OrbMol-v2, with a cheap continuum and corrections from DFT, searched the number of bound waters, the donors, the protons' places, the shape and the conformation. The lowest forms were then relaxed in B3LYP-D4 by PySCF, in C-PCM water with SMD's radii, with def2-SVP on H to F, def2-TZVP on heavier atoms (less the main groups' f functions), and diffuse functions on N, chalcogens and halogens. They were ranked by their free energy in ωB97M-V, the main method, less 8 kJ/mol for each bound water, which is our estimate of its gain from outer waters. The lowest was given outer waters, as were any close second and any likely form with one or two more bound waters, which may last only among outer ones. The lowest of those was then taken, by that method and the potential's vibrations, or by DFT's own where those were in doubt. It's used in every method. The model with no outer waters uses the form from which that cluster was begun, which needn't be its own lowest. Except under its clusters, a species is described below as it is with no outer waters.", "outer_waters": "The learned potential searched about 250 arrangements of the outer waters on that form, and B3LYP-D4 relaxed the whole of the likeliest cluster in which the solute keeps its protons and ligands. Its vibrations are from one-sided differences of DFT's forces, less the potential's estimate of their anharmonic error. A solute X has the chemical potential of X(H₂O)₁₂, less that of (H₂O)₁₂ at a twelfth of the liquid's concentration. One minimum so stands for the liquid's many arrangements. Bound waters may come off as it relaxes, which leaves more than 12 outer ones, and those further ones are subtracted at water's own chemical potential. The solute's conformation isn't searched again among the waters, so it may keep an inner hydrogen bond that they would really open. A free ligand, or an ion with only water's ligands, usually has the mean of two or three independent searches. Any CCSD(T) value with outer waters is ωB97M-V's, plus what CCSD(T) changes in the reaction without them, in which each proton is for this counted as H₃O⁺ less H₂O. There is none if a species has another form among the waters.", "free_energies": "All methods share the terms for nuclear motion: a rigid rotor with B3LYP-D4's unscaled harmonic vibrations, from differences of its forces, with Grimme's free-rotor entropy for modes under about 100 cm⁻¹. Small imaginary wavenumbers, which waters' nearly free turns often give, count as real. The terms include the spin's multiplicity and the symmetry number, which for a complex and its clusters is that of its donors on the nearest ideal polyhedron, halved if it's chiral and its ligand isn't. A linear complex has the whole molecule's, if that is larger. Other forms, conformers and orbital degeneracy aren't counted. Solutes are at 1 mol/L, and water is the pure liquid.", "stand_ins": "So it searched again, with a closed-shell element standing in for the centre, for the forms and outer waters of [FeCl₄]⁻, and for the forms and outer waters of [FeCl₄]²⁻. DFT relaxed both results with the real element, and the second was taken if it was clearly lower or a new form.", "energies": "Final energies are single points by PySCF, in the def2-TZVPD basis with density fitting, in SMD's continuum of water at 25 °C, with SMD18's radii for Br and I and at least 2 Å for each metal. Elements past Kr have def2's scalar-relativistic core potentials, and there is no other relativity, no spin–orbit coupling and no counterpoise correction. The second continuum is C-PCM, with 1.2 times the van der Waals radii (1.32 Å for H, and at least 2.4 Å for metals) and no surface tensions. The values in a vacuum are on the same structures. There most ions with two or more negative charges don't bind their last electrons, which only the basis holds in. Open shells are unrestricted. Several fillings of the centre's open shell were tried where its levels lie close.", "water": "With outer waters, a water molecule's chemical potential is the step from (H₂O)₁₂ to (H₂O)₁₃, by the means of about 16 searches of each. Without them, it's that of one molecule in the continuum, at 55.34 mol/L.", "protons": "With outer waters, the proton's chemical potential is calculated, as the step from (H₂O)₁₂ to H⁺(H₂O)₁₂. Without them it isn't calculated: its hydration free energy is −1112.5 kJ/mol, which Tissandier and colleagues derived from measurements (as given by Kelly, Cramer and Truhlar, J. Phys. Chem. B 111, 408).", "electrons": "The electron is at the standard hydrogen electrode, with H₂ gas at 1 bar calculated in the same method.", "properties": "Charges, spins and Wiberg's bond orders are of ωB97M-V's orbitals in SMD, in intrinsic atomic orbitals that are built on the free atoms' Hartree–Fock orbitals. The frontier levels are that calculation's too, where the lowest empty one is often a diffuse state, and the dipole is about the centre of mass.", "tests": "Of 464 species that were searched again with twice the starts, 13 came out over 14 kJ/mol lower with outer waters, which is 2.5 powers of ten in a constant, and 13 as much higher. The largest fall was 25 kJ/mol. Of 925 searches of outer waters on ions that had several, 1 ended over 25 kJ/mol above their middle one, or the lower of two. Such a stray is left out, but wouldn't be noticed in a complex with a ligand, which nearly always has only one. In 189 reactions with no outer waters, ωB97M-V/def2-QZVPPD was 2.9 kJ/mol from the main method on average (4.2% of their free energies' mean size). In 189 reactions with no outer waters, ωB97M-V by Psi4 was 0.9 kJ/mol from the main method on average (1.3% of their free energies' mean size).", "runs": "The runs below include those on rival forms, whose warnings needn't apply to the forms that are used."}, "results": [{"model": "with 12 outer waters", "equation": "[FeCl₄]⁻ + e⁻ ⇌ [FeCl₄]²⁻", "known_error": "Against 76 potentials that were measured, or follow from measured constants, ωB97M-V's values with 12 outer waters were 0.20 V off on average (34% of their mean size), with a mean error of +0.12. The other methods' average misses were: PBE0-D3(BJ) 0.19, r²SCAN-D4 0.31, CCSD(T) 0.08 (on 12). Between like-charged cases that differ only in the ion or the ligand, the 104 changes were off by 35% of their measured mean size, and 96% of the 83 of 0.2 V or more had the right sign. Within one oxidation state, the 46 changes were off by 14% of their measured mean size, and 100% of the 35 of 0.2 V or more had the right sign. The check of ωB97M-V, whose marks were 0.3 V, 50% and 85%, was passed. For the 4 with this case's charges, the mean error was +0.44. For the 5 with this ion, the mean error was +0.23, with a standard deviation of 0.18. For the 6 with this ligand, the mean error was +0.02, with a standard deviation of 0.19.", "scatter": "Independent searches of one solute's outer waters scatter by about 6 kJ/mol, which here is a standard deviation of about 0.08 in the value.", "standard potential against the hydrogen electrode, in V": {"ωB97M-V": 0.95, "PBE0-D3(BJ)": 0.77, "r²SCAN-D4": 0.14}, "agreement": "The 3 methods agree in sign, and span 0.81, or 85% of ωB97M-V's value. They share the structures and the model of the water, whose errors aren't in that spread."}, {"model": "with no outer waters", "equation": "[FeCl₄]⁻ + e⁻ ⇌ [FeCl₄]²⁻", "known_error": "Against 76 potentials that were measured, or follow from measured constants, ωB97M-V's values with no outer waters were 0.47 V off on average (83% of their mean size), with a mean error of +0.43. The other methods' average misses were: PBE0-D3(BJ) 0.36, r²SCAN-D4 0.27, LC-ωPBE-D3(BJ) 0.44, CCSD(T) 0.29 (on 12). Between like-charged cases that differ only in the ion or the ligand, the 104 changes were off by 29% of their measured mean size, and 99% of the 83 of 0.2 V or more had the right sign. Within one oxidation state, the 46 changes were off by 18% of their measured mean size, and 100% of the 35 of 0.2 V or more had the right sign. The check of ωB97M-V, whose marks were 0.3 V, 50% and 85%, was missed. For the 4 with this case's charges, the mean error was +0.18. For the 5 with this ion, the mean error was +0.36, with a standard deviation of 0.45. For the 6 with this ligand, the mean error was +0.51, with a standard deviation of 0.38.", "standard potential against the hydrogen electrode, in V": {"ωB97M-V": 0.7, "PBE0-D3(BJ)": 0.27, "r²SCAN-D4": -0.29, "LC-ωPBE-D3(BJ)": 0.61}, "agreement": "The 4 methods differ in sign, and span 0.99, or 141% of ωB97M-V's value. They share the structures and the model of the water, whose errors aren't in that spread.", "in_another_continuum": {"ωB97M-V in C-PCM": 0.95}}], "free_energy's_parts_kJ_per_mol, with H₂ as the reductant": {"ωB97M-V energy in a vacuum": 1591.7, "ωB97M-V SMD solvation": -525.7, "the protons' cited hydration": -1112.5, "B3LYP-D4 nuclear motion, with spin and symmetry": -21.0, "total with no outer waters": -67.5, "ωB97M-V change to the model with outer waters": -24.6, "total with 12 outer waters": -92.0}, "species": [{"species": "[FeCl₄]⁻", "spin": "sextet", "spins_tried": ["sextet"], "ωB97M-V_⟨S²⟩": 8.763, "coordination_number": 4, "shape": "tetrahedral", "bonds_to_the_centre": [{"donor": "Cl", "B3LYP-D4_lengths_Å": [2.231, 2.231, 2.231, 2.231], "ωB97M-V_bond_orders": [0.56, 0.56, 0.56, 0.56]}], "ωB97M-V_charges_e": {"Fe": 1.56, "Cl, on average": -0.64}, "ωB97M-V_spin_on_the_centre": 4.08, "ωB97M-V_levels_eV": {"highest filled": -10.354, "lowest empty": -1.303}, "ωB97M-V_dipole_D": 0.01, "ωB97M-V_SMD_solvation_energy_kJ_per_mol": -172.8, "B3LYP-D4_zero_point_energy_kJ_per_mol": 11.5, "B3LYP-D4_symmetric_stretch_of_the_bonds_to_the_centre_cm⁻¹": 313, "symmetry_number": 12, "searched": {"relaxations by the learned potential": 704, "constitutions ranked by DFT": 15, "forms that DFT began to relax": 8}, "other_forms": [{"form": "[FeCl₄(H₂O)]⁻", "spin": "sextet", "shape": "trigonal bipyramidal", "donors": {"Cl": 4, "H₂O": 1}, "free_energy_above_it_with_no_outer_waters_kJ_per_mol": {"ωB97M-V": 24.3, "PBE0-D3(BJ)": 29.4, "r²SCAN-D4": 27.8, "LC-ωPBE-D3(BJ)": 31.6}}], "B3LYP-D4_harmonic_wavenumbers_cm⁻¹": "95 95 119 119 120 313 354 354 354", "B3LYP-D4_atoms_Å": "Fe 0.000 0.000 0.000; Cl -1.418 -0.637 1.601; Cl -1.152 0.612 -1.810; Cl 1.214 1.725 0.725; Cl 1.356 -1.695 -0.518", "its_clusters_with_outer_waters": [{"hydrogen_bonds_given_to_the_outer_waters": 0, "hydrogen_bonds_taken_from_them": 4, "ωB97M-V_charge_on_them_e": -0.12, "B3LYP-D4_bonds_to_the_centre_Å": {"Cl": [2.217, 2.224, 2.235, 2.249]}, "ωB97M-V_chemical_potential_less_that_with_no_outer_waters_kJ_per_mol": 26.7}], "the_first_cluster's_B3LYP-D4_atoms_Å": "Fe 0.000 0.000 0.000; Cl -0.657 -0.237 2.111; Cl -1.786 0.123 -1.361; Cl 1.176 1.868 -0.204; Cl 1.268 -1.748 -0.577; O -1.874 -3.406 2.030; H -1.260 -2.657 1.955; H -2.064 -3.676 1.094; O -4.283 -2.071 2.264; H -4.170 -1.170 2.651; H -3.409 -2.529 2.318; O -6.855 1.169 2.853; H -5.921 0.963 3.103; H -7.222 1.688 3.585; O -6.251 1.966 0.215; H -6.558 1.825 1.137; H -6.454 1.103 -0.226; O -6.855 -0.554 -0.765; H -5.991 -1.023 -0.707; H -7.323 -0.801 0.071; O -3.604 1.930 0.898; H -4.532 1.958 0.547; H -3.096 1.423 0.243; O -2.676 -4.085 -0.500; H -3.329 -3.356 -0.584; H -2.014 -3.910 -1.207; O -4.205 0.526 3.125; H -3.653 0.794 3.875; H -3.875 1.044 2.342; O -4.388 -1.836 -0.435; H -4.371 -1.866 0.558; H -3.697 -1.194 -0.672; O -6.691 -3.252 2.662; H -6.831 -3.412 3.607; H -5.779 -2.873 2.596; O -8.076 -1.056 1.673; H -7.633 -1.848 2.059; H -7.696 -0.293 2.161; O -0.772 -3.564 -2.471; H -0.147 -2.961 -2.030; H -1.163 -3.031 -3.181"}, {"species": "[FeCl₄]²⁻", "spin": "quintet", "spins_tried": ["quintet"], "ωB97M-V_⟨S²⟩": 6.008, "coordination_number": 4, "shape": "tetrahedral", "bonds_to_the_centre": [{"donor": "Cl", "B3LYP-D4_lengths_Å": [2.357, 2.358, 2.358, 2.358], "ωB97M-V_bond_orders": [0.32, 0.32, 0.31, 0.31]}], "ωB97M-V_charges_e": {"Fe": 1.23, "Cl, on average": -0.81}, "ωB97M-V_spin_on_the_centre": 3.73, "ωB97M-V_levels_eV": {"highest filled": -7.995, "lowest empty": 0.859}, "ωB97M-V_dipole_D": 0.02, "ωB97M-V_SMD_solvation_energy_kJ_per_mol": -698.4, "B3LYP-D4_zero_point_energy_kJ_per_mol": 8.7, "B3LYP-D4_symmetric_stretch_of_the_bonds_to_the_centre_cm⁻¹": 247, "symmetry_number": 12, "searched": {"relaxations by the learned potential": 704, "constitutions ranked by DFT": 14, "forms that DFT began to relax": 6}, "B3LYP-D4_harmonic_wavenumbers_cm⁻¹": "52 82 92 94 107 247 252 252 281", "B3LYP-D4_atoms_Å": "Fe 0.000 0.000 0.000; Cl -1.662 1.503 0.732; Cl -0.893 -1.120 -1.873; Cl 0.575 -1.519 1.708; Cl 1.986 1.137 -0.569", "its_clusters_with_outer_waters": [{"hydrogen_bonds_given_to_the_outer_waters": 0, "hydrogen_bonds_taken_from_them": 10, "ωB97M-V_charge_on_them_e": -0.46, "B3LYP-D4_bonds_to_the_centre_Å": {"Cl": [2.341, 2.345, 2.37, 2.373]}, "ωB97M-V_chemical_potential_less_that_with_no_outer_waters_kJ_per_mol": -4.9}], "the_first_cluster's_B3LYP-D4_atoms_Å": "Fe 0.000 0.000 0.000; Cl -1.653 0.523 1.620; Cl -1.305 -0.710 -1.814; Cl 1.475 -1.449 1.097; Cl 1.417 1.659 -0.927; O 2.402 3.075 1.783; H 2.191 2.764 0.881; H 2.731 2.259 2.234; O -1.516 7.405 1.593; H -0.590 7.678 1.511; H -1.510 6.437 1.393; O 0.969 1.220 4.843; H 0.499 0.385 4.613; H 0.533 1.907 4.299; O 3.045 0.718 3.068; H 2.638 0.061 2.471; H 2.362 0.864 3.767; O 3.270 -0.666 -2.390; H 2.804 0.065 -1.948; H 2.562 -1.326 -2.565; O -3.656 2.879 0.591; H -3.010 3.598 0.791; H -3.246 2.094 0.999; O -1.593 4.710 1.048; H -1.197 4.511 0.162; H -1.050 4.205 1.697; O -0.132 3.090 2.846; H -0.549 2.294 2.458; H 0.775 3.116 2.447; O -2.788 2.304 -1.991; H -3.180 2.458 -1.098; H -2.389 1.416 -1.942; O -0.698 4.053 -1.473; H -1.442 3.460 -1.743; H 0.043 3.431 -1.334; O -0.211 -1.171 3.955; H -0.883 -0.745 3.389; H 0.452 -1.465 3.302; O 1.193 -2.501 -2.847; H 0.396 -1.995 -2.587; H 1.075 -2.669 -3.795"}], "run_times": ["a search by a learned potential (OrbMol-v2, with a cheap continuum), with single points by B3LYP-D4 in C-PCM water in PySCF, 3 runs (3 to 14 atoms): 18 to 183 s each on 8 vCPUs (AMD EPYC, Intel Xeon).", "relaxation of the likeliest forms by B3LYP-D4 in C-PCM water, in PySCF, 8 runs (5 to 11 atoms): 37 to 277 s each on 8 vCPUs (AMD EPYC, Intel Xeon).", "a search by a learned potential (OrbMol-v2, with a cheap continuum), with single points and forces by B3LYP-D4 in C-PCM water in PySCF, 2 runs (11 to 14 atoms): 164 to 195 s each on 8 vCPUs (AMD EPYC).", "a search by a learned potential (OrbMol-v2, with a cheap continuum and a closed-shell stand-in for the centre), with single points by B3LYP-D4 in C-PCM water in PySCF, 2 runs (11 atoms): 48 to 79 s each on 8 vCPUs (AMD EPYC).", "a search by a learned potential (OrbMol-v2, with a cheap continuum and a closed-shell stand-in for the centre), with single points and forces by B3LYP-D4 in C-PCM water in PySCF, 2 runs (11 atoms): 141 to 178 s each on 8 vCPUs (AMD EPYC, Intel Xeon).", "relaxation of the likeliest forms by B3LYP-D4 in C-PCM water, in PySCF (3 atoms): 17 s on 4 vCPUs (AMD EPYC).", "vibrations by B3LYP-D4 in C-PCM water, in PySCF, 4 runs (2 to 5 atoms): 5 to 139 s each on 4 vCPUs (AMD EPYC).", "def2-TZVPD single points in PySCF, in four functionals in SMD water, and in ωB97M-V also in C-PCM and a vacuum, 5 runs (2 to 8 atoms): 5 to 226 s each on 4 vCPUs (AMD EPYC).", "vibrations by B3LYP-D4 in C-PCM water, in PySCF (8 atoms): 146 s on 16 vCPUs (AMD EPYC).", "a search for forms with more bound waters by a learned potential (OrbMol-v2, with a cheap continuum), with single points by B3LYP-D4 in C-PCM water in PySCF, 2 runs (11 atoms): 52 to 53 s each on 8 vCPUs (AMD EPYC).", "a search of outer waters by a learned potential (OrbMol-v2, with a cheap continuum), 2 runs (41 atoms): 572 to 596 s each on 32 vCPUs (AMD EPYC).", "relaxation with outer waters by B3LYP-D4 in C-PCM water, in PySCF, 4 runs (41 atoms): 782 to 2,330 s each on 16 vCPUs (AMD EPYC, Intel Xeon).", "a search of outer waters by a learned potential (OrbMol-v2, with a cheap continuum), with a closed-shell stand-in for the centre, 2 runs (41 atoms): 616 to 680 s each on 32 vCPUs (AMD EPYC, Intel Xeon).", "vibrations with outer waters by B3LYP-D4 in C-PCM water, in PySCF, 4 runs (41 atoms): 1,259 to 2,444 s each on 32 vCPUs (AMD EPYC, Intel Xeon).", "def2-TZVPD single points in PySCF, in three functionals in SMD water, 2 runs (41 atoms): 847 to 1,012 s each on 16 vCPUs (AMD EPYC).", "relaxation by B3LYP-D4 in C-PCM water, in PySCF (2 atoms): 17 s on 4 vCPUs (AMD EPYC)."]}